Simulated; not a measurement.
{"formula": "CsAcPdO3", "space_group": "C2/m", "property": "orbital make-up of the electronic states", "method": {"name": "r²SCAN, with Löwdin's projections of the states", "program": "our DFT code", "known_error": "In our tests on 61 crystals, our DFT code and VASP agreed within 0.05 eV on a centre and 1 point on a share nine times in ten, but another choice of orbitals often changes a share by 10 to 60% of itself, and typically moves a centre by 0.1 eV, or by 0.3 for an early metal's d and 0.7 for a metal's p."}, "notes": ["Our DFT code projects the states on free atoms' orbitals, made orthogonal by Löwdin's method, and our own script averages over energy, so counts and shares are approximate.", "A shell's centre is the mean energy of the middle 80% of its filled states, over all its element's atoms, and its marks are the means around their 10% and 90% points. Its count includes its share of the bonds, so a formally empty shell has one too.", "What a shell has below the lowest energy that is counted, as in the 2s bands of N, O and F, is left out, so its count can be short.", "Energies are from the valence-band top, and states are counted down to −12 eV, or −17 for Cs 5p. A shell may have gaps between its marks, so its centre is a mean and needn't be a level. Weight in a distant band can pull a mark far out, and the centre too.", "The shares of the highest filled and the lowest empty state are means over any states that are degenerate with them. Those within 0.3 eV can differ, since a flatter band nearby can outweigh that state.", "The rest of the states lies in shells that aren't named, such as most elements' outer s, or in no orbital, as between the atoms. Most metals' empty p shells aren't projected on, so their neighbours' counts and shares take in part of that weight.", "The empty d shell of Cs isn't projected on, so the other atoms' shares take in part of that weight.", "The d shell of Ac is wide enough to take in part of the neighbours' states, so its weight in the filled states can be too high.", "The f shell of Ac is empty in the free atom, so its count is mixed in from other states, and its weight in the filled states depends much on the projection.", "r²SCAN puts the empty f levels of Ac too low, so their share of the lowest empty states can be too high.", "These states are calculated without spin–orbit coupling, which would split Cs 5p."], "caution": "The crystal's structure or ground state is in some doubt; see the notes after the results.", "values": {"filled_shells": {"Cs 5p": {"electrons_per_atom": 5.9, "centre_eV": -8.53, "lower_mark_eV": -9.1, "upper_mark_eV": -7.7}, "Pd 4d": {"electrons_per_atom": 8.6, "centre_eV": -2.56, "lower_mark_eV": -4.9, "upper_mark_eV": -0.6}, "Ac 6d": {"electrons_per_atom": 1.2, "centre_eV": -3.12, "lower_mark_eV": -5.5, "upper_mark_eV": -1.1}, "Ac 5f": {"electrons_per_atom": 0.5, "centre_eV": -2.56, "lower_mark_eV": -5.6, "upper_mark_eV": -0.8}, "O 2p": {"electrons_per_atom": 4.8, "centre_eV": -2.69, "lower_mark_eV": -4.9, "upper_mark_eV": -0.8}}, "shares_within_0.3_eV_of_the_valence_band_top_percent": {"O 2p": 53, "Pd 4d": 41, "Ac 6d": 2, "the rest": 5}, "shares_within_0.3_eV_of_the_conduction_band_bottom_percent": {"Pd 4d": 54, "O 2p": 25, "Ac 5f": 2, "Ac 6d": 2, "the rest": 17}, "shares_of_the_highest_filled_state_percent": {"O 2p": 53, "Pd 4d": 40, "Ac 6d": 2, "the rest": 5}, "shares_of_the_lowest_empty_state_percent": {"Pd 4d": 57, "O 2p": 20, "Ac 5f": 3, "Ac 6d": 1, "the rest": 18}}, "structure": {"cell": {"a": 13.957, "b": 4.062, "c": 8.294, "beta": 105.17}, "sites": [["Cs", "4i", 0.139, 0, 0.0625], ["Pd", "4i", 0.4906, 0, 0.7073], ["Ac", "4i", 0.1494, 0, 0.5796], ["O", "4i", 0.0086, 0, 0.3204], ["O", "4i", 0.3361, 0, 0.6229], ["O", "4i", 0.3577, 0, 0.2326]], "relaxed_in": "r²SCAN", "starting_structure": "a calculated one from the Alexandria database"}, "ground_state": {"method": "r²SCAN", "program": "our DFT code", "energy_above_hull_meV_per_atom": 0, "magnetic_order": "none"}, "notes_on_the_results": {"notes": ["The highest energy at which Cs 5p holds most of the states is −7.98 eV, and the next band begins 1.45 eV above that.", "The remaining notes are on the crystal's structure and ground state.", "In r²SCAN, a gap as narrow as this crystal's is often half the real one, or less."]}, "run_times": {"this_property": ["Our DFT code, r²SCAN single point with density of states (12 atoms, 256 k-points, 1,372-point k-mesh for the density of states): 1.9 min on 16 vCPUs (Intel Xeon)."]}}